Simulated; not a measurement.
{"formula": "Sr2Ru2As2N", "space_group": "C2/m", "property": "electric field gradients and quadrupole couplings", "method": {"name": "r²SCAN", "program": "dft", "known_error": "In our tests on 74 crystals, 83 quadrupole couplings of various elements lay typically 10% from the measured ones, and within 25% four times in five, though small ones can be far off."}, "notes": ["The gradients are for atoms at rest. Vzz is the tensor's principal value of largest size. A coupling is the size of eQVzz/h, for the isotope's tabulated quadrupole moment Q (Stone, IAEA, INDC(NDS)-0833, 2021)."], "caution": "Some of these results are doubtful; see the notes after them.", "structure": {"cell": {"a": 11.493, "b": 4.018, "c": 7.217, "beta": 123.75}, "sites": [["Sr", "4i", 0.4411, 0, 0.6969], ["Ru", "4i", 0.1826, 0, 0.0639], ["As", "4i", 0.1851, 0, 0.728], ["N", "2a", 0, 0, 0]], "relaxed_in": "r²SCAN", "starting_structure": "a calculated one from the Alexandria database"}, "values": {"sites": {"Sr": {"Vzz_1e21_V_per_m2": 2.41, "asymmetry": 0.06, "isotope": "87Sr", "quadrupole_coupling_size_MHz": 17.8, "highest_NQR_line_MHz": 2.96}, "Ru": {"Vzz_1e21_V_per_m2": 2.36, "asymmetry": 0.65, "isotope": "101Ru", "quadrupole_coupling_size_MHz": 26.3, "highest_NQR_line_MHz": 7.37}, "As": {"Vzz_1e21_V_per_m2": -6.03, "asymmetry": 0.43, "Vzz_axis": "at 18° to its shortest bond (to Ru)", "isotope": "75As", "quadrupole_coupling_size_MHz": 45.3, "highest_NQR_line_MHz": 23.3}, "N": {"Vzz_1e21_V_per_m2": -1.73, "asymmetry": 0.63, "isotope": "14N", "quadrupole_coupling_size_MHz": 0.857, "highest_NQR_line_MHz": 0.778}}}, "ground_state": {"method": "r²SCAN", "program": "dft", "energy_above_hull_meV_per_atom": 0, "magnetic_order": "none"}, "notes_on_the_results": {"notes": ["By Löwdin's projections, As's p orbital along the axis of Vzz holds 1.25 electrons, and the two across it 1.18 each on average. These counts move charge from anions to cations, so they compare only between sites with like neighbours, and to about 0.03 electron. In our tests an imbalance of under 0.2 electron followed the gradient poorly.", "At Sr, Ru and N, a coarser mesh of k-points may change the gradient by up to a quarter, or by 0.04 × 10²¹ V/m² where it is small."]}, "run_times": {"this_property": ["r²SCAN single point with electric field gradients, 2 runs (7 atoms): 18 s (1,536 k-points) and 34 s (3,267 k-points) on 16 vCPUs (AMD EPYC).", "r²SCAN single point (7 atoms, 672 k-points): 14 s on 16 vCPUs (AMD EPYC).", "Together these used 18 vCPU-minutes."]}}